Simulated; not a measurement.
{"formula": "Ca4SnTe5", "space_group": "I4/mmm", "property": "phonon spectrum", "method": {"name": "harmonic phonons by finite displacements in r²SCAN+rVV10", "program": "The DFT code for the forces and phonopy 4.13 for the interpolation, with our own scripts for the force constants and sums", "known_error": "In our tests of r²SCAN on insulators without moments, the highest optical frequency at Γ, without any longitudinal shift, was typically 1.3% from the measured one (91 crystals) and the entropy at 298 K 1.2% (62), with nine in ten within about 6 and 4%, but one soft polar mode was 30% too low."}, "notes": ["The force constants are from frozen waves at 4 distinct wavevectors, on a superlattice that is at least 8 Å across.", "The LO–TO splitting is from Born charges and ε∞ found by perturbation theory with r²SCAN.", "The optical frequencies at Γ are without the shift of the longitudinal modes.", "The sums over the modes are given whether or not the crystal survives to each temperature, and leave out anharmonicity and thermal expansion.", "An instability between the calculated wavevectors could be missed, as could a weak one to a uniform strain.", "The Debye temperature is that of a Debye spectrum with the same mean frequency, and can lie far from the usual one, which rests on the sound waves.", "The dispersion's lines are in the reciprocal axes of the conventional cell, and run from Γ up to the wave that doubles the primitive cell. A point with * is interpolated, which is least sure for the lowest branches, and can make a real mode imaginary. At ζ = 0 the longitudinal modes have their shift for that direction. On a superlattice under 10 Å across, a low mode with * can be off by half or more, as one was in our test of HfVGe.", "Wavevectors q are in the reciprocal axes of the conventional cell.", "The values leave out spin–orbit coupling.", "The remaining notes are on the crystal's structure and ground state.", "Without spin–orbit coupling, a narrow gap in r²SCAN+rVV10 of a compound of Sb, Te, Hg or Tl can be too wide as well as too narrow.", "With spin–orbit coupling a gap in r²SCAN+rVV10 is usually too narrow, so it needn't be nearer the real one than the gap without."], "caution": "Some of these results are doubtful; see the notes after them.", "values": {"has_imaginary_modes": null, "highest_frequency_cm-1": 217, "optical_frequencies_at_gamma_cm-1": [5, 5, 33, 33, 36, 36, 49, 49, 55, 55, 70, 90, 91, 95, 106, 165, 165, 165, 166, 166, 168, 168, 168, 168, 170, 181, 190], "highest_longitudinal_frequency_at_gamma_cm-1": 215, "frequencies_at_zone_boundary_cm-1": {"q = (0, 0, 1)": [5, 5, 20, 20, 20, 20, 42, 42, 43, 48, 48, 51, 55, 55, 77, 101, 109, 116, 165, 165, 166, 166, 168, 168, 168, 168, 170, 170, 197, 212], "q = (1/2, 1/2, 0)": [39, 40, 52, 60, 62, 62, 66, 66, 70, 72, 74, 77, 77, 81, 81, 85, 97, 97, 163, 163, 166, 167, 169, 169, 171, 171, 173, 173, 175, 175], "q = (1/2, 0, 1/2)": [58, 67, 73, 78, 82, 86, 90, 91, 91, 91, 93, 99, 104, 106, 111, 113, 115, 115, 144, 145, 145, 146, 152, 152, 166, 169, 201, 203, 217, 217]}, "dispersion_cm-1": {"(ζ, 0, 0)": {"ζ = 0": [0, 0, 0, 5, 33, 33, 36, 36, 48, 49, 55, 55, 70, 83, 89, 91, 95, 106, 165, 165, 166, 166, 167, 168, 168, 168, 170, 181, 190, 196], "ζ = 1/2*": [57, 70, 73, 75, 80, 88, 90, 91, 91, 91, 92, 99, 104, 106, 111, 113, 114, 115, 144, 145, 145, 146, 151, 153, 166, 169, 201, 203, 217, 217], "ζ = 1": [5, 5, 20, 20, 20, 20, 42, 42, 43, 48, 48, 51, 55, 55, 77, 101, 109, 116, 165, 165, 166, 166, 168, 168, 168, 168, 170, 170, 197, 212]}, "(ζ, ζ, 0)": {"ζ = 0": [0, 0, 0, 5, 33, 33, 36, 36, 48, 49, 55, 55, 70, 83, 89, 91, 95, 106, 165, 165, 166, 166, 167, 168, 168, 168, 170, 181, 190, 196], "ζ = 1/4*": [46, 48, 57, 61, 65, 66, 67, 72, 78, 79, 79, 88, 89, 99, 99, 104, 106, 119, 141, 143, 159, 167, 174, 175, 176, 177, 177, 178, 192, 194], "ζ = 1/2": [39, 40, 52, 60, 62, 62, 66, 66, 70, 72, 74, 77, 77, 81, 81, 85, 97, 97, 163, 163, 166, 167, 169, 169, 171, 171, 173, 173, 175, 175]}, "(0, 0, ζ)": {"ζ = 0": [0, 0, 0, 5, 5, 33, 33, 36, 36, 49, 49, 55, 55, 76, 90, 91, 95, 117, 165, 165, 166, 166, 168, 168, 168, 168, 170, 179, 190, 215], "ζ = 1/2*": [5, 5, 10, 10, 24, 28, 28, 40, 40, 49, 49, 55, 55, 66, 81, 97, 103, 117, 165, 165, 166, 166, 168, 168, 168, 168, 169, 174, 194, 214], "ζ = 1": [5, 5, 20, 20, 20, 20, 42, 42, 43, 48, 48, 51, 55, 55, 77, 101, 109, 116, 165, 165, 166, 166, 168, 168, 168, 168, 170, 170, 197, 212]}}, "density_of_states": {"bin_width_cm-1": 20, "percent_of_modes": [0, 2, 9, 20, 19, 9, 1, 12, 17, 8, 4]}, "mean_frequency_cm-1": 116, "mean_frequency_by_element_cm-1": {"Ca": 158, "Sn": 72, "Te": 90}, "debye_temperature_of_the_mean_frequency_K": 222, "widest_gap_cm-1": 14, "branch_groups": [{"branches": 18, "range_cm-1": [0, 126], "kinetic_energy_percent": {"Te": 75, "Sn": 16}}, {"branches": 12, "range_cm-1": [140, 217], "kinetic_energy_percent": {"Ca": 86, "Te": 13}}], "zero_point_energy_meV_per_atom": 21.5, "vibrational_free_energy_meV_per_atom": {"50 K": 20, "100 K": 14, "200 K": -13, "298 K": -52, "600 K": -214, "1000 K": -489}, "vibrational_entropy_J_per_K_mol_atoms": {"50 K": 6.7, "100 K": 17.8, "200 K": 32.9, "298 K": 42.4, "600 K": 59.6, "1000 K": 72.2}, "isochoric_heat_capacity_J_per_K_mol_atoms": {"50 K": 11.8, "100 K": 19.6, "200 K": 23.3, "298 K": 24.2, "600 K": 24.8, "1000 K": 24.9}, "isochoric_specific_heat_at_298_K_J_per_g_K": 0.264, "mean_on_site_force_constant_N_per_m": {"Ca": 63, "Sn": 44, "Te": 69}, "rms_displacement_along_one_axis_at_298_K_Å": null, "rms_displacement_along_one_axis_at_0_K_Å": null, "rms_displacement_by_axis_at_298_K_Å": null}, "structure": {"cell": {"a": 4.487, "c": 31.831}, "sites": [["Ca", "4e", 0, 0, 0.2003], ["Ca", "4e", 0, 0, 0.3999], ["Sn", "2a", 0, 0, 0], ["Te", "2b", 0, 0, 0.5], ["Te", "4e", 0, 0, 0.1001], ["Te", "4e", 0, 0, 0.3]], "relaxed_in": "r²SCAN+rVV10", "starting_structure": "a calculated one from the Alexandria database"}, "ground_state": {"method": "r²SCAN+rVV10", "program": "dft", "energy_above_hull_meV_per_atom": 9, "magnetic_order": "none"}, "notes_on_the_results": {"notes": ["The mode of 5 cm⁻¹ at the zone-boundary point q = (0, 0, 1) is within the calculation's noise of zero, and so might be imaginary.", "The zone's boundary is listed only where a wave doubles the cell. The softest mode there has 62% of its kinetic energy on Sn and 36% on Te, and moves the atoms mostly perpendicular to c. Sn moves furthest.", "A mode at Γ or on the zone's boundary is too soft, beside the calculation's noise, to be sure of its frequency or that it's real, so the displacements are unsettled and may be far off, and the sums at 50 to 200 K are less sure than the rest."]}, "run_times": {"this_property": ["r²SCAN+rVV10 single point (10 atoms, 200 k-points): 22 s on 4 vCPUs (AMD EPYC).", "r²SCAN+rVV10 single point, 35 runs: from 19 s (10 atoms, 200 k-points) to 62 s (20 atoms, 100 k-points) on 16 vCPUs (AMD EPYC), summing to 21 min.", "r²SCAN DFPT permittivity and Born charges with their ground state (10 atoms, 81 k-points, 392-point k-mesh for the density and further k-points of its own for the field's response): 56 s on 16 vCPUs (AMD EPYC).", "phonopy, phonon spectrum and thermal properties from given force constants (10 atoms): 2 s on 4 vCPUs (Intel Xeon).", "phonopy, phonon density of states from given force constants (10 atoms): 1 s on 4 vCPUs (Intel Xeon).", "phonopy, phonon dispersion from given force constants (10 atoms): 1 s on 4 vCPUs (Intel Xeon).", "Together these used 5.9 vCPU-hours."]}}